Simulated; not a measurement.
{"formula": "CePt2Ge2", "space_group": "P4/nmm", "property": "magnetic moments under pressure", "method": {"name": "r²SCAN, from cells of slightly less and more volume with the shape and atoms relaxed, at 0 K", "program": "dft", "known_error": "In our tests of r²SCAN on three strongly magnetic metals, the net moment's fall with pressure was within 12% of the measured one in two of them, but three times too small in YFe₂, and in 29 crystals whose d ln m/d ln V was 1 or more, another meta-GGA found no magnetic order in half, and typically differed by a factor of two in the rest."}, "notes": ["The values leave out spin–orbit coupling.", "The remaining notes are on the crystal's structure and ground state.", "A real form can lie above another if it is made at high pressure or temperature. DFT can also misrank two forms, as r²SCAN puts rutile above anatase, and hcp Co above bcc.", "r²SCAN leaves the 4f electron of trivalent Ce at the Fermi level, which can make an insulator a metal. A partly filled 4f shell has several states in r²SCAN, and a calculation can end in one that is up to 0.1 eV per atom above the lowest.", "r²SCAN can give a metal moments that are too large, or that the real one lacks, and can choose the wrong order."], "caution": "Some of these results are doubtful; see the notes after them.", "structure": {"origin_choice": 2, "cell": {"a": 4.399, "c": 9.873}, "sites": [["Ce", "2c", 0.25, 0.25, 0.2548], ["Pt", "2a", 0.75, 0.25, 0], ["Pt", "2c", 0.25, 0.25, 0.6215], ["Ge", "2b", 0.75, 0.25, 0.5], ["Ge", "2c", 0.25, 0.25, 0.8713]], "relaxed_in": "r²SCAN", "starting_structure": "a calculated one from the Materials Project"}, "values": {"log_moment_slope_with_log_volume": 0.75, "hydrostatic_bulk_modulus_GPa": 134}, "ground_state": {"method": "r²SCAN", "program": "dft", "energy_above_hull_meV_per_atom": 11, "magnetic_order": "antiferromagnetic"}, "notes_on_the_results": {"notes": ["With 2% less and more volume (steps of 0.02 in ln V), and the shape and atoms relaxed, in the same magnetic order, the pressure changes by +2.81 and −2.56 GPa, which is a bulk modulus of 134 GPa. Each 1% of volume changes a by 0.39% and c by 0.22%.", "The integral of the spin density's size, which is 0.21 μB per atom, changes by −1.56% when squeezed and by +1.44% when stretched, so d ln m/d ln V is 0.75.", "Its elastic constants didn't settle whether the structure is mechanically stable, and these results are for it with its symmetry kept.", "The remaining notes are on the crystal's structure and ground state.", "The crystal lies 11 meV per atom above another structure of this formula, one built by analogy with a form of LaPt₂Ge₂, in space group P2_1/c.", "Spin–orbit coupling takes the ground state's density of states at the Fermi level from 0.59 to 0.19 per eV per atom. So large a change may come from a sharp peak, and is then unreliable."]}, "run_times": {"this_property": ["r²SCAN relaxation in a fixed cell, 8 runs (20 atoms, 240 k-points, spin-polarised): from 2.8 min (2 steps) to 7.0 min (3 steps) on 16 vCPUs (AMD EPYC), summing to 39 min.", "r²SCAN relaxation in a fixed cell (20 atoms, 240 k-points, spin-polarised, 4 steps): 12 min on 32 vCPUs (AMD EPYC).", "Together these used 17 vCPU-hours."]}}